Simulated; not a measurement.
{"formula": "TeSeO4", "space_group": "Cc", "property": "point defect", "of": {"defect": "Sn on Te's site"}, "method": {"name": "HSE06 supercell at one k-point, with the atoms held where r²SCAN left them after a search in PBEsol, and corrected for its size", "program": "VASP 6.6.1, with our DFT code for the band gap and the permittivities, and pydefect 0.10.1 for the correction", "known_error": "This sort of defect wasn't checked systematically, but donors' levels deeper than 0.1 eV were 0.3 eV from measured ones on average, and anion vacancies' 0.5 eV."}, "notes": ["Only the nearest neighbours are listed, so longer bonds may be left out.", "The remaining notes are on the crystal's structure and ground state.", "The gap in r²SCAN is typically 20 to 30% too narrow, by our tests.", "With spin–orbit coupling a gap in r²SCAN is usually too narrow, so it needn't be nearer the real one than the gap without."], "caution": "Some of these results are doubtful; see the notes after them.", "structure": {"cell": {"a": 8.078, "b": 12.558, "c": 4.462, "beta": 123.4}, "sites": [["Te", "4a", 0, 0.1107, 0], ["Se", "4a", 0.0014, 0.3777, 0.2583], ["O", "4a", 0.1881, 0.3902, 0.1809], ["O", "4a", 0.3146, 0.1068, 0.3123], ["O", "4a", 0.498, 0.4528, 0.885], ["O", "4a", 0.4988, 0.2544, 0.8238]], "relaxed_in": "r²SCAN", "starting_structure": "a measured one from the Crystallography Open Database"}, "values": {"host_band_gap_eV": 4.19, "stable_charges": [0, -2], "further_charges_may_be_stable": true, "transition_levels": [{"charges": "0/-2", "above_valence_band_eV": 2.57, "below_conduction_band_eV": 1.62}]}, "ground_state": {"method": "r²SCAN", "program": "our DFT code", "energy_above_hull_meV_per_atom": 0, "magnetic_order": "none"}, "notes_on_the_results": {"notes": ["Charges from 0 to −2 were calculated, in a supercell of 60 atoms whose images lie 9.8 Å apart. There, at one mean-value k-point, away from Γ, VASP relaxed eight defect structures with PBEsol, and then, with r²SCAN, the best at each charge that the defect held. A relaxation stops, often at its first step in the second functional, once it is predicted to gain under 4 meV more in the first or 8 meV in the second, and that gain is counted. One that runs out of steps may have up to 50 meV left. The size correction (after Kumagai and Oba) uses a static permittivity taken as 7 to 165 by axis. In our DFT code's perturbation theory with r²SCAN a polar vibration is too near zero in frequency to fix the permittivity, and that vibration is taken as real and very soft. Of two sites it is on the one that is lowest at a charge of −2, by 0.02 eV in PBEsol. Its other charges were started only there, and on another site its levels may differ.", "VASP then ran HSE06 on three of the defect's structures and on the perfect cell, with the atoms held. Those are the states that were stable in r²SCAN or might become so, and the hybrid hasn't tested any other charge. The valence-band top is the perfect cell's highest level, moved by r²SCAN's step from its k-point to the true top, and the gap of 4.2 eV is HSE06's by our DFT code. These values leave out spin–orbit coupling, which narrows the ground state's gap by 0.13 eV.", "As the Fermi level rises through the gap, the defect's charge goes from 0 to −2. (0/−2) lies 2.57 eV above the valence-band top and 1.62 eV below the conduction-band bottom. It takes more than one electron at once (negative U), and there the charge −1 lies 0.17 eV higher. No positive state was found to be stable in the gap.", "Counting from the valence-band top, the study from r²SCAN's energies, in the same gap, has (0/−2) at 2.51 eV.", "At a charge of −2, it has 5 O at 2.17 to 2.52 Å, where Te had 5 O at 1.90 to 2.23 Å, and lies 0.3 Å off the site. At a charge of 0, it has 6 O at 2.03 to 2.45 Å, where Te had 5 O at 1.90 to 2.23 Å.", "No run was made at a positive charge, since the search stops where PBEsol shows no level of the defect's own for more holes, so such a state isn't ruled out.", "HSE06 often makes so wide a gap too narrow, by a few tenths of an eV or, in the widest, by over 2 eV, so levels may lie further from one edge or both than is given, and one just inside the true gap may be missed.", "The remaining notes are on the crystal's structure and ground state.", "The crystal's structure is within 0.1 Å of space group Ima2.", "The crystal's relaxation began in space group P1 with 12 atoms in the primitive cell, and ended within 0.03 Å of the higher symmetry of space group Cc."]}, "run_times": {"this_property": ["Our DFT code, r²SCAN single point (12 atoms, 45 k-points): 9 s on 4 vCPUs (AMD EPYC).", "Our DFT code, r²SCAN single point (12 atoms, 210 k-points): 10 s on 16 vCPUs (AMD EPYC).", "Our DFT code, HSE06 single point with band energies (12 atoms, 45 k-points, bands at 6 k-points): 77 s on 16 vCPUs (AMD EPYC).", "Our DFT code, r²SCAN single point with band energies (12 atoms, 112 k-points, bands at 4 k-points): 23 s on 4 vCPUs (AMD EPYC).", "Our DFT code, r²SCAN DFPT Γ-point phonons, permittivity and Born charges with their ground state (12 atoms, 45 k-points, 256-point k-mesh for the density and further k-points of its own for the field's response): 62 s on 16 vCPUs (AMD EPYC).", "Our DFT code, r²SCAN DFPT Γ-point phonons with their ground state (12 atoms, 200 k-points): 77 s on 16 vCPUs (AMD EPYC).", "pydefect, finite-size charge corrections, 9 runs: 2 to 4 s each on 4 vCPUs (AMD EPYC), summing to 26 s.", "Its runs, timed or not, include those on the perfect crystal, and the semilocal search for the defect's structures."]}}